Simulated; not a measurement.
{"formula": "Am2TiO3", "space_group": "Immm", "property": "band gap", "method": {"name": "HSE06, without phonons or spin–orbit coupling", "program": "dft", "known_error": "In our tests HSE06 left no gap in two magnets that are measured to have one of about 1 eV or more."}, "notes": ["The calculation keeps the crystal's symmetry, so it could miss a gap that needs orbitals or charges to order, or atoms to pair.", "The remaining notes are on the crystal's structure and ground state.", "Nearly all the compounds of Am from which the hull is built are copies of like elements' compounds, so a missing competing phase is likelier than usual.", "A partly filled 5f shell has several states in r²SCAN, and a calculation can end in one that is up to 0.1 eV per atom above the lowest, with another gap and another ranking of the magnetic orders. In our tests, r²SCAN's volumes for metals with moments on americium ran from 4 to 15% too large. In our tests against measurement, r²SCAN bound trivalent americium too weakly, by about 0.8 eV for each Am atom, and tetravalent by 0.4. So it can make americium divalent where it really isn't.", "The ground state's moments on americium are the spins alone, without the orbital moments that spin–orbit coupling brings. In trivalent americium, the usual kind, the orbital moment cancels the spin, so americium may really have no moment.", "DFT can miss strong correlation in the 5f bands of americium, so the real states at the Fermi level may be quite different.", "r²SCAN+U can choose the wrong magnetic order, or give one to a crystal that really has none."], "caution": "The crystal's structure or ground state is in some doubt; see the notes after the results.", "values": {"band_gap_eV": 0.0, "sizes_of_the_largest_moments_within_atomic_spheres_μB": {"Am": 6.07}}, "structure": {"cell": {"a": 3.58, "b": 3.933, "c": 12.57}, "sites": [["Am", "4i", 0, 0, 0.354], ["Ti", "2a", 0, 0, 0], ["O", "2d", 0.5, 0, 0.5], ["O", "4i", 0, 0, 0.1588]], "relaxed_in": "r²SCAN+U (U = 1.4 eV on Ti)", "starting_structure": "a guess, made by putting other elements into another crystal's structure, with its cell estimated from like compounds, by learned potentials and a fit to DFT's volumes"}, "ground_state": {"method": "r²SCAN+U", "program": "dft", "energy_above_hull_meV_per_atom": 38, "band_gap_eV": 0.0, "band_gap_with_spin_orbit_eV": 0.0, "magnetic_order": "antiferromagnetic"}, "notes_on_the_results": {"notes": ["The valence and conduction bands overlap, by at least 0.05 eV.", "The remaining notes are on the crystal's structure and ground state.", "The lowest calculated mixture of competing phases rests on the fitted energy of Ti, with which that metal's compounds are usually off by 0.1 eV for each of its atoms, and seldom by over 0.3. Alloys and other metal-rich compounds of Ti are left out in r²SCAN+U, and one of them might lower the mixture.", "In its magnetic order, a distortion strains the crystal by up to 0.2% and shifts atoms by up to 0.01 Å, which is averaged out in the structure that is given.", "The crystal comes out as a metal with its U, which suits insulators: a U favours moments, and an order of charges or orbitals that would open a gap can be missed.", "Spin–orbit coupling takes the ground state's density of states at the Fermi level from 0.25 to 0.45 per eV per atom."]}, "run_times": {"this_property": ["HSE06 single point with band energies, 2 runs (12 atoms, 96 k-points, bands at 6 k-points, spin-polarised): 2.3 to 3.8 h each on 16 vCPUs.", "PBEsol+U single point, 3 runs (12 atoms, 16 k-points, spin-polarised): 3 to 17 s each on 4 vCPUs (AMD EPYC), summing to 24 s.", "PBEsol+U search for the lowest filling of the orbitals (12 atoms, 16 k-points, spin-polarised, light settings): 64 s on 4 vCPUs (AMD EPYC).", "Together these used 97 vCPU-hours."]}}